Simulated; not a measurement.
{"formula": "Mg3In", "space_group": "I4/mmm", "property": "Bader charges", "method": {"name": "r²SCAN, with Bader's analysis of the density", "program": "our DFT code", "known_error": "In our tests on over 100 crystals, our DFT code's and VASP's mean charges of an element differed by 0.01 e in the median, and by about 0.3 e at most, in perchlorates, where our DFT code's match a calculation with all the electrons."}, "notes": ["Sites are numbered by element in the order of the structure's list, and are given only where an element's atoms differ by 0.05 e or more.", "A Bader charge is not an oxidation state: in a salt it's usually smaller, and in an alloy it also counts how the atoms share the space.", "Our own script averages the atoms' charges, and gives any maximum of the density on a bond between two like atoms of a non-metal or metalloid to those atoms.", "Electrons between the atoms, as in an electride, count as an atom's unless the density has a maximum there."], "values": {"mean_charges_e": {"Mg": 1.1, "In": -3.3}, "charges_of_unlike_sites_e": {"Mg1": 0.96, "Mg2": 1.17}, "mean_basin_volumes_Å3": {"Mg": 11.3, "In": 55.6}}, "structure": {"cell": {"a": 4.47, "c": 8.958}, "sites": [["Mg", "2a", 0, 0, 0], ["Mg", "4d", 0, 0.5, 0.25], ["In", "2b", 0, 0, 0.5]], "relaxed_in": "r²SCAN", "starting_structure": "a calculated one from the Alexandria database"}, "ground_state": {"method": "r²SCAN", "program": "our DFT code", "energy_above_hull_meV_per_atom": 15, "magnetic_order": "none"}, "notes_on_the_results": {"notes": ["The remaining notes are on the crystal's structure and ground state.", "The crystal lies 15 meV per atom above another structure of this formula, one from the Materials Project in space group R-3m."]}, "run_times": {"this_property": ["Our DFT code, r²SCAN single point with Bader charges (4 atoms, 15×15×15 k-mesh): 23 s on 4 vCPUs (Intel Xeon)."]}}